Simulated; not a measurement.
{"formula": "La2RhPt7Ge", "space_group": "Amm2", "property": "electric field gradients and quadrupole couplings", "method": {"name": "r²SCAN", "program": "dft", "known_error": "These runs use's own PAW data, which differ from the ground state's."}, "notes": ["The gradients are for atoms at rest. Vzz is the tensor's principal value of largest size. A coupling is the size of eQVzz/h, for the isotope's tabulated quadrupole moment Q (Stone, IAEA, INDC(NDS)-0833, 2021). A site's number counts its element's sites in the structure's order.", "Spin–orbit coupling is left out, which can move the gradients at and beside Pt. In our tests it moved some heavy elements' by next to nothing, and Bi's in Bi₂Se₃ by over half."], "caution": "Some of these results are doubtful; see the notes after them.", "values": {"sites": {"La": {"Vzz_1e21_V_per_m2": 6.11, "asymmetry": 0.2, "isotope": "139La", "quadrupole_coupling_size_MHz": 30.4, "highest_NQR_line_MHz": 6.49}, "Rh": {"Vzz_1e21_V_per_m2": -2.32, "asymmetry": 0.26}, "Pt1": {"Vzz_1e21_V_per_m2": -17.8, "asymmetry": 0.87, "Vzz_axis": "along c (towards a neighbouring Ge)"}, "Pt2": {"Vzz_1e21_V_per_m2": -25.2, "asymmetry": 0.33, "Vzz_axis": "along a"}, "Pt3": {"Vzz_1e21_V_per_m2": 15.1, "asymmetry": 0.93, "Vzz_axis": "along c"}, "Pt4": {"Vzz_1e21_V_per_m2": -20.7, "asymmetry": 0.94, "Vzz_axis": "at 53° to its shortest bond (to Pt)"}, "Ge": {"Vzz_1e21_V_per_m2": -5.42, "asymmetry": 0.4, "isotope": "73Ge", "quadrupole_coupling_size_MHz": 25.7, "highest_NQR_line_MHz": 4.22}}}, "structure": {"cell": {"a": 4.28, "b": 17.793, "c": 5.462}, "sites": [["La", "4d", 0, 0.1219, 0], ["Rh", "2a", 0, 0, 0.4983], ["Pt", "2b", 0.5, 0, 0.1609], ["Pt", "4d", 0, 0.2022, 0.4969], ["Pt", "4e", 0.5, 0.1136, 0.4954], ["Pt", "4e", 0.5, 0.2503, 0.7442], ["Ge", "2b", 0.5, 0, 0.7304]], "relaxed_in": "r²SCAN", "starting_structure": "a calculated one, made by putting other elements into a structure from the Materials Project or the Crystallography Open Database and relaxing it with the learned potential PET-OMat"}, "ground_state": {"method": "r²SCAN", "program": "dft", "energy_above_hull_meV_per_atom": 8, "magnetic_order": "none"}, "notes_on_the_results": {"notes": ["By Löwdin's projections in the DFT code, Pt1's d orbitals hold 9.01 electrons, and dxy + dx²−y² − (dxz + dyz)/2 − dz² is +0.15, with z along the axis of Vzz; Pt2's d orbitals hold 8.96 electrons, and dxy + dx²−y² − (dxz + dyz)/2 − dz² is +0.18, with z along the axis of Vzz; Pt4's d orbitals hold 8.97 electrons, and dxy + dx²−y² − (dxz + dyz)/2 − dz² is +0.12, with z along the axis of Vzz. These counts move charge from anions to cations, so they compare only between sites with like neighbours, and to about 0.03 electron. A positive imbalance makes Vzz more positive, but uneven p orbitals, which aren't counted, often outweigh it.", "The gradient at Pt1, Pt2, Pt3 and Pt4 is what is left of large parts that cancel.", "At La, Rh and Ge, a coarser mesh of k-points may change the gradient by up to a quarter, or by 0.04 × 10²¹ V/m² where it is small.", "We haven't compared a gradient at Pt1, Pt2, Pt3 and Pt4 with measurement, so the known error doesn't cover it.", "Where the asymmetry is near 1, Vzz's sign and axis say little."]}, "run_times": {"this_property": ["r²SCAN single point with electric field gradients (11 atoms, 936 k-points): 4.2 min on 4 vCPUs (Intel Xeon).", "r²SCAN single point with electric field gradients on a coarser k-mesh as a check (11 atoms, 432 k-points): 63 s on 4 vCPUs (Intel Xeon).", "r²SCAN single point (11 atoms, 432 k-points): 85 s on 4 vCPUs (AMD EPYC).", "Together these used 27 vCPU-minutes."]}}